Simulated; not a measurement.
{"formula": "C22H18CuN10O14S4", "space_group": "P-1", "property": "electric field gradients and quadrupole couplings", "method": {"name": "r²SCAN+rVV10", "program": "dft", "known_error": "In our tests on 74 crystals, none a known magnet or with a U, 83 quadrupole couplings lay typically 10% from the measured ones, but small ones can be far off, and in four salts with nearly degenerate d orbitals Fe's Mössbauer splittings were mostly 1.6 to 3 times too large."}, "notes": ["The gradients are for atoms at rest. Vzz is the tensor's principal value of largest size. A coupling is the size of eQVzz/h, for the isotope's tabulated quadrupole moment Q (Stone, IAEA, INDC(NDS)-0833, 2021). A site's number counts its element's sites in the structure's order.", "The gradients are those of the magnetic state, whose order, uneven filling of the orbitals or slight distortion can give a site a gradient or an asymmetry that the structure's symmetry forbids. Where it makes a site's atoms differ, the largest is given. An NQR line leaves out the hyperfine field of that order, which would split it.", "Our tests had no ²H, and no ¹⁴N in a molecule. Where water or a CH₃, NH₃ or NH₄ group turns, a measured coupling is an average, and can be far smaller.", "The remaining notes are on the crystal's structure and ground state.", "Without a U, the gap in r²SCAN+rVV10 of a compound with moments on an open d shell can be several times too narrow.", "r²SCAN+rVV10 can choose the wrong magnetic order, or give one to a crystal that really has none."], "caution": "Some of these results are doubtful; see the notes after them.", "values": {"sites": {"Cu": {"Vzz_1e21_V_per_m2": -8.8, "asymmetry": 0.25, "Vzz_axis": "at 86° to its shortest bond (to O)", "isotope": "63Cu", "quadrupole_coupling_size_MHz": 46.8, "highest_NQR_line_MHz": 23.7}, "C1": {"Vzz_1e21_V_per_m2": 2.42, "asymmetry": 0.83}, "C2": {"Vzz_1e21_V_per_m2": 2.81, "asymmetry": 0.42}, "C3": {"Vzz_1e21_V_per_m2": 2.65, "asymmetry": 0.49}, "C4": {"Vzz_1e21_V_per_m2": 3.87, "asymmetry": 0.24}, "C5": {"Vzz_1e21_V_per_m2": -1.59, "asymmetry": 0.19}, "C6": {"Vzz_1e21_V_per_m2": -2.55, "asymmetry": 0.25}, "C7": {"Vzz_1e21_V_per_m2": 4.03, "asymmetry": 0.26}, "C8": {"Vzz_1e21_V_per_m2": 2.73, "asymmetry": 0.6}, "C9": {"Vzz_1e21_V_per_m2": 1.67, "asymmetry": 0.34}, "C10": {"Vzz_1e21_V_per_m2": 3.45, "asymmetry": 0.19}, "C11": {"Vzz_1e21_V_per_m2": 1.07, "asymmetry": 0.76}, "O1": {"Vzz_1e21_V_per_m2": -13.3, "asymmetry": 0.81, "isotope": "17O", "quadrupole_coupling_size_MHz": 8.21, "highest_NQR_line_MHz": 2.24}, "O2": {"Vzz_1e21_V_per_m2": -22.0, "asymmetry": 0.69, "isotope": "17O", "quadrupole_coupling_size_MHz": 13.6, "highest_NQR_line_MHz": 3.79}, "O3": {"Vzz_1e21_V_per_m2": -22.1, "asymmetry": 0.68, "isotope": "17O", "quadrupole_coupling_size_MHz": 13.7, "highest_NQR_line_MHz": 3.82}, "O4": {"Vzz_1e21_V_per_m2": -22.5, "asymmetry": 0.7, "isotope": "17O", "quadrupole_coupling_size_MHz": 13.9, "highest_NQR_line_MHz": 3.87}, "O5": {"Vzz_1e21_V_per_m2": -22.0, "asymmetry": 0.69, "isotope": "17O", "quadrupole_coupling_size_MHz": 13.6, "highest_NQR_line_MHz": 3.79}, "O6": {"Vzz_1e21_V_per_m2": -21.8, "asymmetry": 0.73, "isotope": "17O", "quadrupole_coupling_size_MHz": 13.5, "highest_NQR_line_MHz": 3.74}, "O7": {"Vzz_1e21_V_per_m2": -23.1, "asymmetry": 0.56, "isotope": "17O", "quadrupole_coupling_size_MHz": 14.3, "highest_NQR_line_MHz": 4.07}, "N1": {"Vzz_1e21_V_per_m2": 5.78, "asymmetry": 0.73, "isotope": "14N", "quadrupole_coupling_size_MHz": 2.86, "highest_NQR_line_MHz": 2.66}, "N2": {"Vzz_1e21_V_per_m2": -1.87, "asymmetry": 0.26, "isotope": "14N", "quadrupole_coupling_size_MHz": 0.926, "highest_NQR_line_MHz": 0.754}, "N3": {"Vzz_1e21_V_per_m2": -8.51, "asymmetry": 0.84, "isotope": "14N", "quadrupole_coupling_size_MHz": 4.21, "highest_NQR_line_MHz": 4.03}, "N4": {"Vzz_1e21_V_per_m2": -1.81, "asymmetry": 0.57, "isotope": "14N", "quadrupole_coupling_size_MHz": 0.894, "highest_NQR_line_MHz": 0.799}, "N5": {"Vzz_1e21_V_per_m2": -1.99, "asymmetry": 0.29, "isotope": "14N", "quadrupole_coupling_size_MHz": 0.981, "highest_NQR_line_MHz": 0.807}, "H1": {"Vzz_1e21_V_per_m2": 2.88, "asymmetry": 0.01, "isotope": "2H", "quadrupole_coupling_size_MHz": 0.199, "highest_NQR_line_MHz": 0.15}, "H2": {"Vzz_1e21_V_per_m2": 2.77, "asymmetry": 0.03, "isotope": "2H", "quadrupole_coupling_size_MHz": 0.191, "highest_NQR_line_MHz": 0.145}, "H3": {"Vzz_1e21_V_per_m2": 2.76, "asymmetry": 0.06, "isotope": "2H", "quadrupole_coupling_size_MHz": 0.191, "highest_NQR_line_MHz": 0.146}, "H4": {"Vzz_1e21_V_per_m2": 2.75, "asymmetry": 0.05, "isotope": "2H", "quadrupole_coupling_size_MHz": 0.19, "highest_NQR_line_MHz": 0.145}, "H5": {"Vzz_1e21_V_per_m2": 2.75, "asymmetry": 0.04, "isotope": "2H", "quadrupole_coupling_size_MHz": 0.19, "highest_NQR_line_MHz": 0.145}, "H6": {"Vzz_1e21_V_per_m2": 2.72, "asymmetry": 0.04, "isotope": "2H", "quadrupole_coupling_size_MHz": 0.188, "highest_NQR_line_MHz": 0.143}, "H7": {"Vzz_1e21_V_per_m2": 2.66, "asymmetry": 0.04, "isotope": "2H", "quadrupole_coupling_size_MHz": 0.184, "highest_NQR_line_MHz": 0.14}, "H8": {"Vzz_1e21_V_per_m2": 2.7, "asymmetry": 0.05, "isotope": "2H", "quadrupole_coupling_size_MHz": 0.187, "highest_NQR_line_MHz": 0.142}, "H9": {"Vzz_1e21_V_per_m2": 2.8, "asymmetry": 0.04, "isotope": "2H", "quadrupole_coupling_size_MHz": 0.194, "highest_NQR_line_MHz": 0.147}, "S1": {"Vzz_1e21_V_per_m2": 16.4, "asymmetry": 0.67, "isotope": "33S", "quadrupole_coupling_size_MHz": 27.6, "highest_NQR_line_MHz": 14.8}, "S2": {"Vzz_1e21_V_per_m2": -22.1, "asymmetry": 0.94, "isotope": "33S", "quadrupole_coupling_size_MHz": 37.0, "highest_NQR_line_MHz": 21.0}}}, "structure": {"cell": {"a": 8.105, "b": 9.682, "c": 10.518, "alpha": 110.34, "beta": 100.06, "gamma": 99.56}, "sites": [["Cu", "1a", 0, 0, 0], ["C", "2i", 0.0411, 0.4545, 0.7845], ["C", "2i", 0.0738, 0.2835, 0.9566], ["C", "2i", 0.0779, 0.7496, 0.1544], ["C", "2i", 0.0908, 0.669, 0.2397], ["C", "2i", 0.1093, 0.1784, 0.4189], ["C", "2i", 0.1567, 0.9614, 0.7574], ["C", "2i", 0.1883, 0.4994, 0.8935], ["C", "2i", 0.2042, 0.4142, 0.9734], ["C", "2i", 0.3348, 0.0383, 0.8443], ["C", "2i", 0.4602, 0.2959, 0.501], ["C", "2i", 0.4832, 0.4205, 0.4443], ["O", "2i", 0.0966, 0.2131, 0.0366], ["O", "2i", 0.1076, 0.5013, 0.398], ["O", "2i", 0.1462, 0.6473, 0.7197], ["O", "2i", 0.2466, 0.9091, 0.0821], ["O", "2i", 0.3397, 0.9118, 0.2894], ["O", "2i", 0.4291, 0.602, 0.1404], ["O", "2i", 0.4244, 0.3687, 0.1131], ["N", "2i", 0.0219, 0.9339, 0.8057], ["N", "2i", 0.0255, 0.5396, 0.6957], ["N", "2i", 0.1291, 0.1462, 0.2922], ["N", "2i", 0.231, 0.8651, 0.1776], ["N", "2i", 0.363, 0.4637, 0.0835], ["H", "2i", 0.2063, 0.7009, 0.3225], ["H", "2i", 0.2901, 0.5971, 0.9119], ["H", "2i", 0.3346, 0.0873, 0.9544], ["H", "2i", 0.3929, 0.1277, 0.8134], ["H", "2i", 0.4155, 0.957, 0.8303], ["H", "2i", 0.3704, 0.3981, 0.3596], ["H", "2i", 0.4065, 0.5894, 0.6027], ["H", "2i", 0.4531, 0.1848, 0.4225], ["H", "2i", 0.4346, 0.679, 0.4077], ["S", "2i", 0.1018, 0.8905, 0.5772], ["S", "2i", 0.2712, 0.2731, 0.5715]], "relaxed_in": "r²SCAN+rVV10", "starting_structure": "a measured one from the Crystallography Open Database"}, "ground_state": {"method": "r²SCAN+rVV10", "program": "dft", "energy_above_hull_meV_per_atom": 519, "magnetic_order": "ferromagnetic", "kind_of_order_is_decided_in_this_method": false}, "notes_on_the_results": {"notes": ["By Löwdin's projections, Cu's d orbitals hold 9.29 electrons, and dxy + dx²−y² − (dxz + dyz)/2 − dz² is −0.57, with z along the axis of Vzz. These counts move charge from anions to cations, so they compare only between sites with like neighbours, and to about 0.03 electron. A positive imbalance makes Vzz more positive, but uneven p orbitals, which aren't counted, often outweigh it.", "Where the asymmetry is near 1, Vzz's sign and axis say little.", "The remaining notes are on the crystal's structure and ground state.", "Its volume ends 7% smaller than in the measured structure from which it began. The calculation leaves out thermal and zero-point expansion.", "The magnetic order is undecided, since the lowest states are too close to rank with confidence. The spins lie 8.1 Å or more apart and hardly couple, so they would be paramagnetic at all but the lowest temperatures."]}, "run_times": {"this_property": ["r²SCAN+rVV10 single point with electric field gradients (69 atoms, 72 k-points, spin-polarised): 2.6 min on 16 vCPUs (AMD EPYC).", "r²SCAN+rVV10 single point (69 atoms, 72 k-points, spin-polarised): 3.6 min on 16 vCPUs (AMD EPYC).", "Together these used 99 vCPU-minutes."]}}